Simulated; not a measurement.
{"material": "amorphous AlLuO₃ on SiGe", "family": "amorphous insulators on silicon, germanium and other cubic channels", "design": {"channel": "SiGe", "host": "Lu", "guest": "Al", "share": 0.5, "nitrogen": 0}, "what": "one periodic stack of amorphous AlLuO₃ and SiGe(001), with two interfaces", "formula": "Al26Lu26Ge44O94Si44", "method": "A stack is periodic, with two abrupt interfaces on SiGe(001), and has no native oxide, interlayer, hydrogen or fixed charge. The insulator has just enough extra anions to take the electrons of the faces' cut bonds. The channel is an unstrained, ordered cell of eight atoms, and not a random alloy. The insulator was melted and quenched between the faces by the learned potential PET-MAD, with every mass set to 25 u, under restraints that keep the channel whole, its back bonds free of anions, the anions apart and the film unpolarised. Then r²SCAN relaxed it for up to about eight steps at one k-point, with the channel's inner planes held, and lined up the two sides by the potentials at their atoms. The insulator's edges are medians over 6 cells of the glass alone, which PET-MAD quenched and r²SCAN relaxed. They are from PBE0 with 1/ε∞ of exact exchange, in one snapshot of PET-MAD's zero-point and 300 K vibrations. The channel's edges are HSE06's at r²SCAN's lattice, with the valence edge raised as spin–orbit coupling raises r²SCAN's. The code is our DFT code, but for the channel's lattice and spin–orbit shift and the glass's ε∞, which are VASP's.", "check_against_measurements": {"summary": "This method failed its check, against internal photoemission from one group on 12 channels and photoemission from seven groups on silicon. Between channels, a change in the insulator's conduction edge over the channel's valence edge was 0.68 eV off (root mean square), where 0.5 was allowed and predicting no change gives 0.70. A change of insulator was 0.69 eV off for electrons, against 0.64, and 0.87 for holes, against 0.92. Without silica, both were about twice as far off as predicting no change. Against internal photoemission, the conduction edges of insulators other than silica lay 0.5 eV too low on silicon, on average, and 0.5 eV too high on germanium. Barriers for holes were 0.7 eV too high on average, and Al₂O₃'s and HfO₂'s on silicon 0.9 to 2.3 eV too high. Nine of the alloy channels weren't compared, SiGe among them. The channel's gap, which the barrier for electrons subtracts, is unchecked, as are the density, the permittivity and the bonds.", "properties": {}}, "caveats": ["The potential feels no long-range field, and it sets where the ions near the interface end up, and so the interface's dipole. Melting eight pairs again in r²SCAN moved their mean barriers by up to 0.7 eV, and the standard errors leave that out.", "A stack has a gap if r²SCAN gives it over 0.3 eV at its one k-point. The others are averaged in, and the mean is unsound if they are the majority.", "By our own rule, a cell is partly crystallised if its cations' strongest Bragg peak is over half a perfect crystal's. Glassy ones have 0.15 to 0.4 of it, and some lie between.", "The hybrid's gaps of these glasses can miss those of real films by about 2 eV either way. Silica's is 9.9 eV against a measured 8.9 (Afanas'ev and Stesmans, 2000)."], "this_stack": {"electron_barrier_ev": 2.241, "hole_barrier_ev": 3.275, "r2scan_gap_at_one_k_point_ev": 1.175}, "mean_of_all_stacks": {"electron_barrier_ev": 2.439, "hole_barrier_ev": 3.077, "percent_with_a_gap": 90.0}, "partly_crystallised": false, "strongest_bragg_peak_of_the_cations": 0.182, "mean_atom_of_the_channel_faces": {"bonds_to_insulator_anions": 2.0, "bonds_to_insulator_cations": 0.0, "bonds_along_the_face": 0.0, "share_with_under_four_bonds": 0.0}, "largest_force_left_ev_angstrom": 0.272, "quench_ps": 13.8, "structure_from_learned_potential": {"lattice_angstrom": [[11.106, 0.0, 0.0], [0.0, 11.106, 0.0], [0.0, 0.0, 31.244]], "sites_fractional": [["Si", 0.9836, 0.9822, 0.4483], ["Ge", 0.2711, 0.2761, 0.4432], ["Si", 0.9552, 0.4686, 0.4496], ["Ge", 0.242, 0.7679, 0.4485], ["Si", 0.4622, 0.9766, 0.4411], ["Ge", 0.7395, 0.2623, 0.4387], ["Si", 0.4926, 0.4735, 0.4413], ["Ge", 0.7772, 0.7697, 0.4447], ["Si", 0.1076, 0.3767, 0.4044], ["Ge", 0.3752, 0.1281, 0.3977], ["Si", 0.1123, 0.8764, 0.4], ["Ge", 0.3716, 0.6234, 0.4065], ["Si", 0.6162, 0.377, 0.3919], ["Ge", 0.8726, 0.1165, 0.4026], ["Si", 0.6173, 0.8734, 0.4034], ["Ge", 0.8804, 0.6194, 0.4007], ["Si", 0.9999, 0.2442, 0.3579], ["Ge", 0.2419, 0.9997, 0.3559], ["Si", 0.0012, 0.7468, 0.3556], ["Ge", 0.2415, 0.5015, 0.3591], ["Si", 0.4997, 0.2457, 0.3526], ["Ge", 0.7414, 0.9976, 0.3568], ["Si", 0.4998, 0.7438, 0.3585], ["Ge", 0.7481, 0.505, 0.3541], ["Si", 0.1223, 0.125, 0.311], ["Ge", 0.3778, 0.375, 0.311], ["Si", 0.1223, 0.625, 0.311], ["Ge", 0.3778, 0.875, 0.311], ["Si", 0.6223, 0.125, 0.311], ["Ge", 0.8778, 0.375, 0.311], ["Si", 0.6223, 0.625, 0.311], ["Ge", 0.8778, 0.875, 0.311], ["Si", 0.0027, 0.0, 0.2666], ["Ge", 0.2472, 0.25, 0.2666], ["Si", 0.0027, 0.5, 0.2666], ["Ge", 0.2472, 0.75, 0.2666], ["Si", 0.5027, 0.0, 0.2666], ["Ge", 0.7472, 0.25, 0.2666], ["Si", 0.5027, 0.5, 0.2666], ["Ge", 0.7472, 0.75, 0.2666], ["Si", 0.1223, 0.375, 0.2222], ["Ge", 0.3778, 0.125, 0.2222], ["Si", 0.1223, 0.875, 0.2222], ["Ge", 0.3778, 0.625, 0.2222], ["Si", 0.6223, 0.375, 0.2222], ["Ge", 0.8778, 0.125, 0.2222], ["Si", 0.6223, 0.875, 0.2222], ["Ge", 0.8778, 0.625, 0.2222], ["Si", 0.0027, 0.25, 0.1777], ["Ge", 0.2472, 0.0, 0.1777], ["Si", 0.0027, 0.75, 0.1777], ["Ge", 0.2472, 0.5, 0.1777], ["Si", 0.5027, 0.25, 0.1777], ["Ge", 0.7472, 0.0, 0.1777], ["Si", 0.5027, 0.75, 0.1777], ["Ge", 0.7472, 0.5, 0.1777], ["Si", 0.1223, 0.125, 0.1333], ["Ge", 0.3778, 0.375, 0.1333], ["Si", 0.1223, 0.625, 0.1333], ["Ge", 0.3778, 0.875, 0.1333], ["Si", 0.6223, 0.125, 0.1333], ["Ge", 0.8778, 0.375, 0.1333], ["Si", 0.6223, 0.625, 0.1333], ["Ge", 0.8778, 0.875, 0.1333], ["Si", 0.0015, 0.008, 0.0874], ["Ge", 0.245, 0.2499, 0.0873], ["Si", 0.0058, 0.5031, 0.089], ["Ge", 0.2457, 0.7524, 0.0852], ["Si", 0.5004, 0.0076, 0.0904], ["Ge", 0.744, 0.2517, 0.0885], ["Si", 0.4967, 0.5141, 0.0901], ["Ge", 0.747, 0.7483, 0.0892], ["Si", 0.1226, 0.3809, 0.0432], ["Ge", 0.3946, 0.1419, 0.0438], ["Si", 0.1242, 0.8907, 0.0411], ["Ge", 0.392, 0.6411, 0.0397], ["Si", 0.6233, 0.3952, 0.0495], ["Ge", 0.8783, 0.1359, 0.0423], ["Si", 0.6205, 0.8822, 0.0493], ["Ge", 0.8954, 0.6416, 0.0454], ["Si", 0.9732, 0.288, 0.999], ["Ge", 0.282, 0.0018, 0.9997], ["Si", 0.9819, 0.7895, 0.9972], ["Ge", 0.2771, 0.4878, 0.0017], ["Si", 0.4971, 0.297, 0.0024], ["Ge", 0.7587, 0.9847, 0.0037], ["Si", 0.4983, 0.7983, 0.9963], ["Ge", 0.7735, 0.4995, 0.0064], ["O", 0.0878, 0.0224, 0.7171], ["Al", 0.0016, 0.495, 0.5487], ["Lu", 0.3837, 0.2841, 0.7532], ["Lu", 0.9313, 0.759, 0.5345], ["O", 0.307, 0.112, 0.8549], ["O", 0.0882, 0.0803, 0.8071], ["O", 0.8697, 0.3839, 0.9818], ["Al", 0.1403, 0.8858, 0.6941], ["Al", 0.8359, 0.2475, 0.7238], ["O", 0.3184, 0.1066, 0.7617], ["O", 0.1712, 0.3272, 0.6739], ["O", 0.8071, 0.3687, 0.7592], ["O", 0.5888, 0.5222, 0.4768], ["O", 0.1769, 0.75, 0.4995], ["Al", 0.2126, 0.4925, 0.9038], ["Lu", 0.4084, 0.728, 0.6608], ["Al", 0.3211, 0.2024, 0.614], ["O", 0.6806, 0.0177, 0.957], ["O", 0.2498, 0.9038, 0.8211], ["Al", 0.7149, 0.0339, 0.6844], ["Lu", 0.9071, 0.926, 0.627], ["O", 0.4081, 0.126, 0.576], ["Lu", 0.5834, 0.3417, 0.6783], ["O", 0.8824, 0.9295, 0.5573], ["O", 0.1771, 0.1473, 0.5919], ["O", 0.0701, 0.5691, 0.884], ["Lu", 0.2499, 0.9508, 0.8917], ["O", 0.2443, 0.7533, 0.6099], ["Lu", 0.0883, 0.1434, 0.6576], ["Al", 0.1529, 0.1936, 0.9245], ["O", 0.8198, 0.5093, 0.8492], ["Lu", 0.4668, 0.5676, 0.7481], ["Lu", 0.4015, 0.0261, 0.7041], ["Al", 0.6457, 0.1495, 0.9311], ["O", 0.585, 0.422, 0.8749], ["Lu", 0.1614, 0.5882, 0.7414], ["Al", 0.6095, 0.6527, 0.5098], ["O", 0.5922, 0.262, 0.9661], ["O", 0.5342, 0.1627, 0.8927], ["O", 0.2182, 0.3276, 0.9052], ["O", 0.0626, 0.8535, 0.8759], ["O", 0.4473, 0.522, 0.6676], ["O", 0.8397, 0.7229, 0.895], ["O", 0.9435, 0.2819, 0.6831], ["Al", 0.4956, 0.5681, 0.8588], ["O", 0.7178, 0.1936, 0.6905], ["O", 0.0958, 0.9278, 0.6407], ["Lu", 0.4573, 0.4924, 0.5874], ["O", 0.0053, 0.5307, 0.492], ["O", 0.0383, 0.7345, 0.9547], ["O", 0.3434, 0.5906, 0.5527], ["Lu", 0.7441, 0.603, 0.611], ["O", 0.9002, 0.8668, 0.4664], ["Lu", 0.4108, 0.3097, 0.8817], ["Al", 0.0019, 0.0431, 0.7625], ["O", 0.2923, 0.8583, 0.6974], ["Al", 0.9081, 0.4906, 0.7633], ["O", 0.8949, 0.7349, 0.6094], ["Lu", 0.4535, 0.2079, 0.5172], ["Lu", 0.7567, 0.0091, 0.8057], ["O", 0.0212, 0.34, 0.5555], ["O", 0.714, 0.8309, 0.7732], ["Al", 0.5768, 0.8496, 0.7464], ["O", 0.8416, 0.6319, 0.7704], ["O", 0.2424, 0.0734, 0.9487], ["O", 0.035, 0.0585, 0.4873], ["Al", 0.3539, 0.7967, 0.8024], ["O", 0.7122, 0.4277, 0.636], ["O", 0.648, 0.2364, 0.4842], ["O", 0.609, 0.6727, 0.8847], ["O", 0.6368, 0.9053, 0.8494], ["O", 0.7343, 0.553, 0.9531], ["O", 0.3102, 0.6755, 0.7704], ["Lu", 0.634, 0.3533, 0.8049], ["O", 0.5552, 0.3935, 0.7428], ["O", 0.5956, 0.9274, 0.5597], ["O", 0.338, 0.8659, 0.5476], ["O", 0.3557, 0.505, 0.8777], ["O", 0.4026, 0.3674, 0.4606], ["O", 0.7579, 0.2444, 0.5631], ["Al", 0.2987, 0.4369, 0.6717], ["O", 0.4481, 0.9154, 0.6385], ["O", 0.0291, 0.2275, 0.9569], ["O", 0.8731, 0.0586, 0.8553], ["O", 0.5209, 0.3542, 0.5493], ["Al", 0.0374, 0.4113, 0.6764], ["O", 0.3453, 0.8938, 0.4495], ["O", 0.3045, 0.4477, 0.733], ["O", 0.9959, 0.5066, 0.7172], ["Lu", 0.0994, 0.1843, 0.5334], ["O", 0.0341, 0.4882, 0.7985], ["Lu", 0.7607, 0.4068, 0.9055], ["O", 0.2576, 0.2221, 0.497], ["O", 0.4312, 0.9236, 0.8916], ["Al", 0.4775, 0.8907, 0.5241], ["O", 0.5183, 0.7664, 0.4947], ["Al", 0.2428, 0.0583, 0.8064], ["Al", 0.7109, 0.6951, 0.9286], ["Al", 0.0011, 0.7215, 0.9005], ["Al", 0.254, 0.7171, 0.5509], ["O", 0.3867, 0.3752, 0.9814], ["Al", 0.0104, 0.9823, 0.847], ["Lu", 0.6973, 0.3957, 0.5276], ["O", 0.4621, 0.8985, 0.7809], ["O", 0.5975, 0.7321, 0.6271], ["Lu", 0.0778, 0.6619, 0.6313], ["O", 0.3837, 0.8823, 0.9809], ["O", 0.6209, 0.5765, 0.5586], ["O", 0.9243, 0.1224, 0.6163], ["O", 0.0754, 0.6362, 0.5626], ["O", 0.7017, 0.9924, 0.6285], ["O", 0.9443, 0.9124, 0.7907], ["O", 0.8427, 0.3773, 0.4638], ["Al", 0.9205, 0.1808, 0.8885], ["O", 0.577, 0.5655, 0.8071], ["O", 0.8623, 0.8684, 0.985], ["Lu", 0.4976, 0.0563, 0.8398], ["O", 0.0586, 0.7555, 0.7089], ["Lu", 0.8841, 0.7965, 0.7396], ["O", 0.4956, 0.0226, 0.4896], ["O", 0.8714, 0.1245, 0.7563], ["O", 0.5257, 0.7253, 0.7178], ["O", 0.5937, 0.7648, 0.9589], ["O", 0.218, 0.5473, 0.9553], ["O", 0.4265, 0.7208, 0.8454], ["Lu", 0.7373, 0.6781, 0.8261], ["Lu", 0.745, 0.0582, 0.564], ["O", 0.358, 0.3528, 0.6246], ["O", 0.0675, 0.0991, 0.89], ["O", 0.4565, 0.213, 0.6963], ["O", 0.2842, 0.0982, 0.6562], ["O", 0.4438, 0.3049, 0.8162], ["O", 0.5931, 0.9763, 0.7128], ["O", 0.9913, 0.4816, 0.6291], ["Lu", 0.8714, 0.3203, 0.6097], ["Al", 0.5283, 0.814, 0.8748], ["Lu", 0.2813, 0.9521, 0.6055], ["O", 0.8376, 0.9322, 0.693], ["Al", 0.978, 0.4712, 0.8505], ["O", 0.2069, 0.5713, 0.6725], ["O", 0.6381, 0.1543, 0.8049], ["O", 0.7798, 0.2157, 0.9126], ["Al", 0.5859, 0.8849, 0.614], ["O", 0.8446, 0.5038, 0.5601], ["O", 0.9481, 0.3331, 0.8756], ["O", 0.7612, 0.7064, 0.4984]]}, "structure_after_r2scan": {"lattice_angstrom": [[11.106, 0.0, 0.0], [0.0, 11.106, 0.0], [0.0, 0.0, 31.244]], "sites_fractional": [["Si", 0.9777, 0.9797, 0.4458], ["Ge", 0.2729, 0.2705, 0.4429], ["Si", 0.9521, 0.4662, 0.4515], ["Ge", 0.2421, 0.7645, 0.4479], ["Si", 0.4614, 0.9692, 0.4407], ["Ge", 0.7371, 0.2609, 0.4364], ["Si", 0.4924, 0.4672, 0.4414], ["Ge", 0.7705, 0.761, 0.442], ["Si", 0.1076, 0.3735, 0.4066], ["Ge", 0.377, 0.1252, 0.3978], ["Si", 0.1125, 0.8747, 0.4], ["Ge", 0.3724, 0.6201, 0.4075], ["Si", 0.6149, 0.3758, 0.3907], ["Ge", 0.8703, 0.1174, 0.4015], ["Si", 0.6148, 0.8691, 0.4023], ["Ge", 0.8803, 0.6152, 0.3999], ["Si", 0.9999, 0.2449, 0.3576], ["Ge", 0.2426, 0.9977, 0.3556], ["Si", 0.0004, 0.7458, 0.3552], ["Ge", 0.2408, 0.4991, 0.3595], ["Si", 0.4985, 0.2442, 0.3519], ["Ge", 0.7399, 0.9952, 0.3562], ["Si", 0.4972, 0.7413, 0.3577], ["Ge", 0.7476, 0.5027, 0.353], ["Si", 0.1223, 0.125, 0.311], ["Ge", 0.3778, 0.375, 0.311], ["Si", 0.1223, 0.625, 0.311], ["Ge", 0.3778, 0.875, 0.311], ["Si", 0.6223, 0.125, 0.311], ["Ge", 0.8778, 0.375, 0.311], ["Si", 0.6223, 0.625, 0.311], ["Ge", 0.8778, 0.875, 0.311], ["Si", 0.0027, 0.0, 0.2666], ["Ge", 0.2472, 0.25, 0.2666], ["Si", 0.0027, 0.5, 0.2666], ["Ge", 0.2472, 0.75, 0.2666], ["Si", 0.5027, 0.0, 0.2666], ["Ge", 0.7472, 0.25, 0.2666], ["Si", 0.5027, 0.5, 0.2666], ["Ge", 0.7472, 0.75, 0.2666], ["Si", 0.1223, 0.375, 0.2222], ["Ge", 0.3778, 0.125, 0.2222], ["Si", 0.1223, 0.875, 0.2222], ["Ge", 0.3778, 0.625, 0.2222], ["Si", 0.6223, 0.375, 0.2222], ["Ge", 0.8778, 0.125, 0.2222], ["Si", 0.6223, 0.875, 0.2222], ["Ge", 0.8778, 0.625, 0.2222], ["Si", 0.0027, 0.25, 0.1777], ["Ge", 0.2472, 0.0, 0.1777], ["Si", 0.0027, 0.75, 0.1777], ["Ge", 0.2472, 0.5, 0.1777], ["Si", 0.5027, 0.25, 0.1777], ["Ge", 0.7472, 0.0, 0.1777], ["Si", 0.5027, 0.75, 0.1777], ["Ge", 0.7472, 0.5, 0.1777], ["Si", 0.1223, 0.125, 0.1333], ["Ge", 0.3778, 0.375, 0.1333], ["Si", 0.1223, 0.625, 0.1333], ["Ge", 0.3778, 0.875, 0.1333], ["Si", 0.6223, 0.125, 0.1333], ["Ge", 0.8778, 0.375, 0.1333], ["Si", 0.6223, 0.625, 0.1333], ["Ge", 0.8778, 0.875, 0.1333], ["Si", 0.0058, 0.0027, 0.0872], ["Ge", 0.2491, 0.246, 0.0873], ["Si", 0.007, 0.5015, 0.089], ["Ge", 0.2497, 0.7482, 0.0854], ["Si", 0.5032, 0.0037, 0.0901], ["Ge", 0.748, 0.247, 0.0891], ["Si", 0.5016, 0.5085, 0.0894], ["Ge", 0.75, 0.7437, 0.0896], ["Si", 0.1259, 0.378, 0.044], ["Ge", 0.3965, 0.1348, 0.042], ["Si", 0.1281, 0.8817, 0.0402], ["Ge", 0.394, 0.6344, 0.0391], ["Si", 0.6273, 0.3853, 0.0487], ["Ge", 0.8812, 0.1298, 0.0427], ["Si", 0.6247, 0.8759, 0.0497], ["Ge", 0.8934, 0.6346, 0.0438], ["Si", 0.9816, 0.2786, 0.0006], ["Ge", 0.2869, 0.9896, 0.9984], ["Si", 0.9841, 0.781, 0.9965], ["Ge", 0.279, 0.4806, 0.0008], ["Si", 0.5017, 0.2887, 0.0009], ["Ge", 0.7629, 0.977, 0.0045], ["Si", 0.506, 0.7878, 0.9968], ["Ge", 0.7774, 0.4854, 0.0051], ["O", 0.0988, 0.9942, 0.7152], ["Al", 0.995, 0.4756, 0.5553], ["Lu", 0.387, 0.2557, 0.7515], ["Lu", 0.9653, 0.7353, 0.5179], ["O", 0.3069, 0.0852, 0.8524], ["O", 0.0893, 0.05, 0.8047], ["O", 0.8763, 0.3703, 0.9817], ["Al", 0.1511, 0.855, 0.6949], ["Al", 0.846, 0.2227, 0.7203], ["O", 0.3255, 0.0771, 0.7605], ["O", 0.1791, 0.2888, 0.6725], ["O", 0.8096, 0.3396, 0.7566], ["O", 0.5915, 0.5083, 0.4766], ["O", 0.1763, 0.7418, 0.5008], ["Al", 0.2167, 0.4691, 0.9021], ["Lu", 0.4247, 0.7058, 0.6589], ["Al", 0.3192, 0.1782, 0.613], ["O", 0.6763, 0.0066, 0.9594], ["O", 0.2519, 0.8752, 0.8183], ["Al", 0.7249, 0.0082, 0.6839], ["Lu", 0.9122, 0.8794, 0.6289], ["O", 0.4029, 0.1029, 0.5736], ["Lu", 0.5899, 0.3126, 0.6773], ["O", 0.8941, 0.8656, 0.5603], ["O", 0.1734, 0.1273, 0.5917], ["O", 0.0713, 0.5451, 0.8827], ["Lu", 0.2507, 0.9271, 0.8895], ["O", 0.262, 0.718, 0.6068], ["Lu", 0.0892, 0.1145, 0.6559], ["Al", 0.1515, 0.1725, 0.9234], ["O", 0.8237, 0.4841, 0.847], ["Lu", 0.4695, 0.5408, 0.7456], ["Lu", 0.4094, 0.9998, 0.7021], ["Al", 0.6456, 0.1331, 0.93], ["O", 0.5885, 0.398, 0.8727], ["Lu", 0.1609, 0.554, 0.7422], ["Al", 0.6189, 0.6379, 0.509], ["O", 0.5904, 0.2528, 0.9622], ["O", 0.535, 0.1363, 0.8912], ["O", 0.222, 0.3048, 0.9038], ["O", 0.0634, 0.8276, 0.8739], ["O", 0.4428, 0.5018, 0.6652], ["O", 0.8402, 0.6984, 0.8947], ["O", 0.9503, 0.2576, 0.678], ["Al", 0.4985, 0.5434, 0.8564], ["O", 0.7251, 0.1682, 0.688], ["O", 0.1025, 0.8807, 0.6403], ["Lu", 0.4532, 0.4755, 0.5838], ["O", 0.9927, 0.53, 0.4955], ["O", 0.0369, 0.7194, 0.9543], ["O", 0.3455, 0.5651, 0.5425], ["Lu", 0.7488, 0.5794, 0.6136], ["O", 0.8944, 0.8616, 0.4608], ["Lu", 0.4136, 0.2846, 0.8796], ["Al", 0.0049, 0.0108, 0.7589], ["O", 0.3038, 0.8314, 0.6936], ["Al", 0.9106, 0.4606, 0.7603], ["O", 0.8924, 0.6922, 0.6415], ["Lu", 0.457, 0.19, 0.5166], ["Lu", 0.7595, 0.9812, 0.8004], ["O", 0.0178, 0.3202, 0.549], ["O", 0.7201, 0.799, 0.7703], ["Al", 0.5829, 0.8215, 0.7445], ["O", 0.8439, 0.6004, 0.7681], ["O", 0.2455, 0.0524, 0.9464], ["O", 0.0217, 0.043, 0.4891], ["Al", 0.3553, 0.7694, 0.7986], ["O", 0.7201, 0.4041, 0.638], ["O", 0.6442, 0.2293, 0.4806], ["O", 0.6083, 0.6505, 0.8832], ["O", 0.6365, 0.8821, 0.845], ["O", 0.7329, 0.5301, 0.9515], ["O", 0.3136, 0.6463, 0.767], ["Lu", 0.6394, 0.326, 0.8025], ["O", 0.558, 0.3651, 0.741], ["O", 0.6125, 0.9117, 0.5583], ["O", 0.3566, 0.8449, 0.5466], ["O", 0.3588, 0.4798, 0.8749], ["O", 0.4011, 0.363, 0.4603], ["O", 0.7575, 0.2165, 0.5615], ["Al", 0.3019, 0.4049, 0.6699], ["O", 0.4582, 0.8966, 0.6363], ["O", 0.0465, 0.2145, 0.9615], ["O", 0.8736, 0.0299, 0.851], ["O", 0.5234, 0.3346, 0.5499], ["Al", 0.0544, 0.3893, 0.6716], ["O", 0.3422, 0.8914, 0.4514], ["O", 0.3085, 0.419, 0.7311], ["O", 0.9959, 0.4737, 0.7139], ["Lu", 0.1045, 0.1678, 0.532], ["O", 0.0376, 0.4604, 0.7959], ["Lu", 0.7636, 0.3847, 0.9037], ["O", 0.2625, 0.2071, 0.4956], ["O", 0.4308, 0.8952, 0.8886], ["Al", 0.495, 0.8778, 0.5228], ["O", 0.5305, 0.7539, 0.4922], ["Al", 0.244, 0.0294, 0.8039], ["Al", 0.7092, 0.6725, 0.9272], ["Al", 0.0013, 0.6984, 0.9001], ["Al", 0.2769, 0.7019, 0.548], ["O", 0.3896, 0.3677, 0.9823], ["Al", 0.0091, 0.95, 0.8426], ["Lu", 0.6982, 0.375, 0.5272], ["O", 0.4642, 0.8698, 0.777], ["O", 0.6014, 0.712, 0.6247], ["Lu", 0.0833, 0.6393, 0.6324], ["O", 0.3921, 0.8719, 0.981], ["O", 0.6221, 0.5603, 0.5579], ["O", 0.9246, 0.0865, 0.6113], ["O", 0.0501, 0.6262, 0.5657], ["O", 0.7147, 0.9614, 0.629], ["O", 0.9466, 0.8814, 0.7871], ["O", 0.8386, 0.3747, 0.4632], ["Al", 0.9184, 0.1542, 0.883], ["O", 0.5804, 0.5383, 0.8048], ["O", 0.8703, 0.8673, 0.9843], ["Lu", 0.4996, 0.0344, 0.8368], ["O", 0.0769, 0.726, 0.7143], ["Lu", 0.8888, 0.7587, 0.7332], ["O", 0.5045, 0.0095, 0.4887], ["O", 0.8804, 0.1017, 0.7536], ["O", 0.5357, 0.6962, 0.7158], ["O", 0.6, 0.7445, 0.9602], ["O", 0.2247, 0.5328, 0.9523], ["O", 0.4299, 0.6937, 0.841], ["Lu", 0.7399, 0.6506, 0.8229], ["Lu", 0.7781, 0.0299, 0.5653], ["O", 0.3577, 0.3301, 0.6211], ["O", 0.0629, 0.0788, 0.8899], ["O", 0.458, 0.1874, 0.6933], ["O", 0.2866, 0.0681, 0.6542], ["O", 0.4494, 0.2735, 0.8144], ["O", 0.6021, 0.9507, 0.7121], ["O", 0.0077, 0.4469, 0.6212], ["Lu", 0.8704, 0.2941, 0.6089], ["Al", 0.5287, 0.7896, 0.8699], ["Lu", 0.2881, 0.9248, 0.6052], ["O", 0.8519, 0.9172, 0.6952], ["Al", 0.9816, 0.4459, 0.8483], ["O", 0.1898, 0.5217, 0.671], ["O", 0.6432, 0.1288, 0.8023], ["O", 0.7818, 0.1922, 0.91], ["Al", 0.5955, 0.8654, 0.6117], ["O", 0.8377, 0.4717, 0.5638], ["O", 0.9508, 0.3073, 0.8731], ["O", 0.7685, 0.6897, 0.4942]]}, "definitions": "The barrier for holes is the channel's valence edge less the insulator's, and that for electrons is the insulator's conduction edge less the channel's. By our own rule, the glass's valence edge passes over one filled level for every 20 anions, which in oxides usually puts it 0.2 to 0.7 eV under the highest, and with nitrogen can put it further. Its conduction edge passes over up to as many empty levels that are spread over fewer than ten atoms.", "run_times": ["r²SCAN and HSE06 on the channel's crystal in our DFT code (8 atoms): 40 s on 16 vCPUs (AMD EPYC).", "melt, quench and vibrations of the glass with PET-MAD, 6 runs (110 atoms): 2,992 to 3,443 s each on 4 vCPUs (AMD EPYC).", "r²SCAN relaxation of the glass in our DFT code, 6 runs (110 atoms): 153 to 963 s each on 16 vCPUs (AMD EPYC, Intel Xeon).", "levels of the glass in our DFT code, once with HSE06 and twice with dielectric-dependent PBE0, 6 runs (110 atoms): 305 to 1,086 s each on 16 vCPUs (AMD EPYC, Intel Xeon).", "melt and quench of the insulator on the channel with PET-MAD, 10 runs (234 atoms): 744 to 1,373 s each on 16 vCPUs (AMD EPYC, Intel Xeon).", "r²SCAN relaxation of the stack in our DFT code, 10 runs (234 atoms): 183 to 507 s each on 16 vCPUs (AMD EPYC, Intel Xeon)."]}